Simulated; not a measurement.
{"formula": "Y3Ir2AgIn3", "space_group": "P-62m", "property": "relaxed structure and formation energy", "method": {"name": "r²SCAN", "program": "dft", "known_error": "On alloys and other crystals with few anions or none in our tests, it missed measured formation enthalpies by 0.05 eV per atom and volumes by 1.5% on average. Its competing phases and elements may have used any of our builds. Put on one zero, their energies agreed within 0.13 meV per atom in nine of ten, but about one magnetic run in fifty ended in another state."}, "notes": ["A learned potential took the relaxation's first steps, and DFT finished it. No distortion of lower symmetry was looked for, except any that an order of spins or orbitals brings, so the crystal may be unstable against one.", "The values with spin–orbit coupling rest on a further run, with no atom moved. All the others leave it out.", "The hull is built from a list of measured and predicted phases of these elements, in the same method. Most of those were relaxed by a learned potential and then loosely by DFT, which in a few left the potential's cell as it was.", "In our tests the cohesive energies of 22 transition metals missed by 0.4 eV per atom on average, and a compound carries its elements' errors in proportion.", "The states at the Fermi level are averaged over about 0.1 eV.", "The formation energy is relative to hcp Y (ferromagnetic in r²SCAN, unlike the real metal; the moments lower that metal by about 40 meV per Y atom), fcc Ir, fcc Ag and tetragonal In.", "Our list of phases has no other structure of this formula, so none was compared."], "values": {"formation_energy_eV_per_atom": -0.703, "energy_above_hull_meV_per_atom": 7, "cohesive_energy_eV_per_atom": 4.78, "band_gap_eV": 0.0, "states_at_fermi_level_per_eV_per_atom": 0.66, "unenhanced_sommerfeld_coefficient_mJ_per_K2_per_mol_of_atoms": 1.56, "density_g_per_cm3": 9.38, "volume_Å3_per_atom": 21.72, "magnetic_order": "none", "formation_energy_with_spin_orbit_eV_per_atom": -0.698, "band_gap_with_spin_orbit_eV": 0.0, "states_at_fermi_level_with_spin_orbit_per_eV_per_atom": 0.66, "dimensions_of_bonding": 3, "is_polar": false, "nearest_neighbours_Å": {"Ag–In": 2.81, "Ir–In": 2.84, "Y–Ir": 3.01}, "neighbours": {"Y": "4 Ir at 3.01 Å, 6 In (2 at 3.11 and 4 at 3.38 Å) and 1 Ag at 3.16 Å", "Ir": "3 In at 2.84 Å and 6 Y at 3.01 Å", "Ag": "6 In at 2.81 Å and 3 Y at 3.16 Å", "In": "2 Ag at 2.81 Å, 2 Ir at 2.84 Å and 6 Y (2 at 3.11 and 4 at 3.38 Å)"}, "shortest_distances_of_other_pairs_Å": {"In–In": 3.55, "Y–Y": 3.84, "Ir–Ir": 3.84, "Ag–Ag": 3.84}, "lowest_mixture_of_other_formulas": [{"formula": "Y3Ir2In4", "space_group": "P-6", "share_of_atoms": 0.5, "formation_energy_eV_per_atom": -0.767, "structure_is_by_analogy": true}, {"formula": "Y2Ir2In", "space_group": "Immm", "share_of_atoms": 0.278, "formation_energy_eV_per_atom": -0.849, "structure_is_from": "OQMD"}, {"formula": "YAg2In", "space_group": "Fm-3m", "share_of_atoms": 0.222, "formation_energy_eV_per_atom": -0.41, "structure_is_from": "the Materials Project"}], "energy_above_that_mixture_meV_per_atom": 7}, "structure": {"cell": {"a": 7.665, "c": 3.841}, "sites": [["Y", "3f", 0.4127, 0, 0], ["Ir", "2d", "1/3", "2/3", 0.5], ["Ag", "1a", 0, 0, 0], ["In", "3g", 0.7324, 0, 0.5]], "relaxed_in": "r²SCAN", "before_relaxation": {"source": "a calculated one from the Open Quantum Materials Database", "space_group": "P-62m", "cell": {"a": 7.727, "c": 3.846}, "sites": [["Y", "3f", 0.4116, 0, 0], ["Ir", "2d", "1/3", "2/3", 0.5], ["Ag", "1a", 0, 0, 0], ["In", "3g", 0.7309, 0, 0.5]]}}, "notes_on_the_results": {"notes": ["The relaxed crystal is itself among the listed phases, one from OQMD.", "No lower state came from starting with parallel or opposed spins."]}, "run_times": {"relaxation_and_ground_state": ["The learned potential PET-MAD, first guess at the structure, which DFT may not use (9 atoms): 10 s on 4 vCPUs (AMD EPYC).", "r²SCAN single point, 9 runs (9 atoms): from 11 s (225 k-points, light settings) to 23 s (225 k-points, spin-polarised, light settings) on 4 vCPUs (AMD EPYC), summing to 2.5 min.", "r²SCAN single point, 3 runs (18 atoms, spin-polarised, light settings): from 13 s (5×5×5 k-mesh) to 31 s (162 k-points) on 16 vCPUs (AMD EPYC), summing to 59 s.", "r²SCAN relaxation (9 atoms, 250 k-points, 5 steps): 25 s on 4 vCPUs (AMD EPYC).", "r²SCAN relaxation (9 atoms, 637 k-points, 5 steps): 16 s on 16 vCPUs (AMD EPYC).", "r²SCAN single point with band energies (9 atoms, 250 k-points, bands at 128 k-points): 12 s on 16 vCPUs (AMD EPYC).", "r²SCAN single point with density of states (9 atoms, 128 k-points, 1,024-point k-mesh for the density of states): 26 s on 4 vCPUs (AMD EPYC).", "r²SCAN+SOC single point with density of states (9 atoms, 128 k-points, 1,024-point k-mesh for the density of states): 32 s on 16 vCPUs (AMD EPYC).", "Together these used 46 vCPU-minutes."]}}